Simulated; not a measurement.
{"formula": "IrF3", "space_group": "Fd-3m", "property": "relaxed structure and formation energy", "method": {"name": "r²SCAN", "program": "our DFT code", "known_error": "On oxides and halides in our tests, it missed measured formation enthalpies by 0.07 eV per atom and volumes by 1% on average. Its competing phases and elements may have used any of our builds. Put on one zero, their energies agreed within 0.13 meV per atom in nine of ten, but about one magnetic run in fifty ended in another state."}, "notes": ["The values with spin–orbit coupling rest on a further run, with no atom moved. All the others leave it out. In our tests on six compounds, our DFT code and VASP differed by 0.01 eV per atom on average in the coupling's effect on the formation energy.", "The hull is built from a list of measured and predicted phases of these elements, in the same method. Most of those were relaxed by a learned potential and then loosely by DFT, which in a few left the potential's cell as it was.", "In our tests the cohesive energies of 22 transition metals missed by 0.4 eV per atom on average, and a compound carries its elements' errors in proportion.", "The formation energy is relative to fcc Ir and F₂ molecules.", "In our tests on compounds of Rh, Ir, Pd, Pt or Au with oxygen or a halogen, the gap in r²SCAN was typically 30 to 50% narrower than HSE06's, which may itself be too wide.", "With spin–orbit coupling a gap in r²SCAN is usually too narrow, so it needn't be nearer the real one than the gap without."], "structure": {"origin_choice": 2, "cell": {"a": 10.303}, "sites": [["Ir", "16c", 0, 0, 0], ["F", "48f", 0.3316, 0.125, 0.125]], "relaxed_in": "r²SCAN", "before_relaxation": {"source": "a calculated one from the Open Quantum Materials Database", "space_group": "Fd-3m", "origin_choice": 2, "cell": {"a": 9.929}, "sites": [["Ir", "16c", 0, 0, 0], ["F", "48f", 0.3471, 0.125, 0.125]]}}, "values": {"formation_energy_eV_per_atom": -1.508, "energy_above_hull_meV_per_atom": 26, "cohesive_energy_eV_per_atom": 3.95, "band_gap_eV": 1.89, "gap_is_direct": false, "least_direct_gap_eV": 1.92, "density_g_per_cm3": 6.05, "volume_Å3_per_atom": 17.09, "magnetic_order": "none", "formation_energy_with_spin_orbit_eV_per_atom": -1.533, "band_gap_with_spin_orbit_eV": 1.57, "least_direct_gap_with_spin_orbit_eV": 1.57, "dimensions_of_bonding": 3, "is_polar": false, "nearest_neighbours_Å": {"Ir–F": 2.01}, "neighbours": {"Ir": "6 F at 2.01 Å [IrF₆ octahedron, angles 83 to 97°]", "F": "2 Ir at 2.01 Å (130° apart)"}, "shortest_distances_of_other_pairs_Å": {"Ir–Ir": 3.64}, "lowest_mixture_of_other_formulas": [{"formula": "IrF4", "space_group": "Fdd2", "share_of_atoms": 0.938, "formation_energy_eV_per_atom": -1.581, "structure_is_from": "the Materials Project"}, {"formula": "Ir", "share_of_atoms": 0.062}], "energy_above_that_mixture_meV_per_atom": -26}, "measured": ["Measured on Ir2F6 (R-3c): formation enthalpy -1.312 eV/atom (0 K).", "Measured on Ir2F6 (R-3c): formation enthalpy -1013 kJ/mol, or -1.312 eV/atom (0 K).", "Measured on IrF3 (R-3c): volume 12.13 Å³/atom (diffraction)."], "notes_on_the_results": {"notes": ["DFT reaches this structure both by itself and after a learned potential has taken the relaxation's first steps. No distortion of lower symmetry was looked for, except any that an order of spins or orbitals brings, so the crystal may be unstable against one.", "Through its 6 F, Ir shares corners with 6 Ir (Ir–F–Ir 130°).", "The crystal lies 26 meV per atom above another structure of this formula, a measured one (COD 2310601) in space group R-3c. That structure has a formation energy of −1.534 eV per atom and 12.1 Å³ per atom, and is listed with 8 atoms in its primitive cell. On its own mesh of k-points, that structure's gap is 1.7 eV in r²SCAN.", "No moments survive from a start with parallel spins.", "The band gap is indirect, from L to Γ. The least direct gap lies at Γ."]}, "run_times": {"relaxation_and_ground_state": ["The learned potential PET-MAD, first guess at the structure, which DFT may not use (16 atoms): 14 s on 4 vCPUs (AMD EPYC).", "Our DFT code, r²SCAN single point, 4 runs (16 atoms): from 5 s (3×3×3 k-mesh) to 10 s (4×4×4 k-mesh, spin-polarised) on 4 vCPUs (AMD EPYC), summing to 30 s.", "Our DFT code, r²SCAN relaxation, 2 runs (16 atoms, 3×3×3 k-mesh): 10 s (5 steps) and 11 s (7 steps) on 4 vCPUs (AMD EPYC).", "Our DFT code, r²SCAN single point with band energies, 2 runs (16 atoms, 4×4×4 k-mesh): 8 s (bands at 5 k-points) and 10 s (bands at 21 k-points) on 4 vCPUs (AMD EPYC).", "Our DFT code, r²SCAN+SOC single point with band energies, 2 runs (16 atoms, 3×3×3 k-mesh): 5 s (with a search for the band edges over many further k-points) and 7 s (bands at 9 k-points) on 16 vCPUs (AMD EPYC).", "Together these used 8.7 vCPU-minutes."]}}